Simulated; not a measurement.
{"material": "amorphous Ga₀.₆Ge₀.₄O₁.₇ on GaN", "family": "amorphous insulators on GaN and silicon carbide", "design": {"channel": "GaN", "host": "Ga", "guest": "Ge", "share": 0.4, "nitrogen": 0}, "what": "one periodic stack of amorphous Ga₀.₆Ge₀.₄O₁.₇ and GaN(0001), with two interfaces", "formula": "Ga148Ge19H18N120O89", "method": "Quenched from the melt with the learned potential PET-MAD, and partly relaxed in r²SCAN with the channel's inner planes held. The barriers use this stack's line-up, HSE06 edges for the channel, and dielectric-dependent PBE0 edges for the vibrating glass. The channel is two mirrored halves, whose backs are capped with hydrogen and face each other across a gap.", "check_against_measurements": {"summary": "Barriers for holes were compared with 18 photoemission values from three groups, mostly of simple oxides on GaN. A change of insulator within one group's values was 0.63 eV off, against 1.03 eV for predicting no change, but among the metal oxides alone it was hardly better than predicting no change. Barriers for electrons failed the same check (1.6 eV off, no better than no change), and oxynitrides, the interface's own dipole and the other properties are unchecked.", "properties": {"barrier for holes": {"bar": "missed, with an error in a change of 0.63 eV, where 0.5 was allowed and predicting no change gives 1.03", "least_change_taken_as_resolved": "0.65 eV"}}, "failed": {"barrier for electrons": "an error in a change of 1.63 eV, against a bar of 0.50 and 1.60 for predicting no change"}}, "known_limit": "Against 12 measured cases on GaN and SiC, ten of this method's conduction edges were within about 0.8 eV, as often high as low. MgO's was about 3 eV too low, and that of an oxide of Al and Ti 1.5 eV too high. So a change in the barrier for electrons between insulators was no better than predicting none.", "caveats": ["By our own rule, a cell is partly crystallised if its cations' strongest Bragg peak is over half a perfect crystal's. Glassy ones have 0.15 to 0.4 of it, and some lie between.", "The hybrid's gaps of these glasses can miss those of real films by about 2 eV either way. Silica's is 9.9 eV against a measured 8.9 (Afanas'ev and Stesmans, 2000), and MgO's barriers on GaN are 2.3 eV for holes and 0.1 for electrons, against a measured 1.2 and 2.8 (Supardan and colleagues, 2019)."], "against_photoemission": "This very pair wasn't compared. In the check's Ga₂O₃ on GaN, the insulator's conduction edge over the channel's valence edge is 0.38 eV below one group's measured value, and the barrier for holes is within 0.1 eV of one group's measured value. This design may miss by another amount.", "quench_ps": 14.1, "partly_crystallised": false, "strongest_bragg_peak_of_the_cations": 0.301, "barriers_ev": {"electrons": 1.03, "holes": 1.494}, "r2scan_gap_at_one_k_point_ev": 2.362, "largest_force_left_ev_angstrom": 0.065, "structure_from_learned_potential": {"lattice_angstrom": [[9.567, 5.524, 0.0], [-9.567, 5.524, 0.0], [0.0, 0.0, 48.466]], "sites_fractional": [["Ga", 0.9985, 0.4977, 0.5805], ["Ga", 0.1678, 0.8348, 0.579], ["Ga", 0.9969, 0.9981, 0.5784], ["Ga", 0.1616, 0.3299, 0.5769], ["Ga", 0.331, 0.6592, 0.5802], ["Ga", 0.3298, 0.1666, 0.5767], ["Ga", 0.4961, 0.4938, 0.5787], ["Ga", 0.6588, 0.8291, 0.5778], ["Ga", 0.4952, 0.0001, 0.5771], ["Ga", 0.6648, 0.3301, 0.5777], ["Ga", 0.8353, 0.6662, 0.5794], ["Ga", 0.827, 0.1663, 0.5789], ["N", 0.168, 0.6662, 0.5672], ["N", 0.3301, 0.9987, 0.5643], ["N", 0.1601, 0.1627, 0.5645], ["N", 0.3317, 0.4983, 0.5647], ["N", 0.4924, 0.8296, 0.5661], ["N", 0.5003, 0.3313, 0.5648], ["N", 0.6655, 0.6646, 0.5668], ["N", 0.8282, 0.998, 0.5663], ["N", 0.6631, 0.1637, 0.5646], ["N", 0.8313, 0.4987, 0.5656], ["N", 0.9999, 0.8329, 0.5657], ["N", 0.9933, 0.3299, 0.5655], ["Ga", 0.167, 0.6664, 0.5262], ["Ga", 0.3325, 0.9995, 0.5247], ["Ga", 0.1656, 0.1659, 0.5248], ["Ga", 0.3334, 0.5002, 0.5251], ["Ga", 0.4982, 0.8323, 0.5254], ["Ga", 0.5005, 0.3333, 0.5249], ["Ga", 0.6668, 0.6659, 0.5258], ["Ga", 0.8331, 0.0003, 0.5256], ["Ga", 0.6666, 0.1666, 0.5248], ["Ga", 0.8335, 0.4999, 0.5257], ["Ga", 0.0001, 0.8331, 0.5255], ["Ga", 0.9987, 0.3331, 0.5255], ["N", 0.0, 0.5, 0.5121], ["N", 0.1667, 0.8333, 0.5121], ["N", 0.0, 0.0, 0.5121], ["N", 0.1667, 0.3333, 0.5121], ["N", 0.3333, 0.6667, 0.5121], ["N", 0.3333, 0.1667, 0.5121], ["N", 0.5, 0.5, 0.5121], ["N", 0.6667, 0.8333, 0.5121], ["N", 0.5, 0.0, 0.5121], ["N", 0.6667, 0.3333, 0.5121], ["N", 0.8333, 0.6667, 0.5121], ["N", 0.8333, 0.1667, 0.5121], ["Ga", 0.0, 0.5, 0.4717], ["Ga", 0.1667, 0.8333, 0.4717], ["Ga", 0.0, 0.0, 0.4717], ["Ga", 0.1667, 0.3333, 0.4717], ["Ga", 0.3333, 0.6667, 0.4717], ["Ga", 0.3333, 0.1667, 0.4717], ["Ga", 0.5, 0.5, 0.4717], ["Ga", 0.6667, 0.8333, 0.4717], ["Ga", 0.5, 0.0, 0.4717], ["Ga", 0.6667, 0.3333, 0.4717], ["Ga", 0.8333, 0.6667, 0.4717], ["Ga", 0.8333, 0.1667, 0.4717], ["N", 0.1667, 0.6667, 0.4585], ["N", 0.3333, 1.0, 0.4585], ["N", 0.1667, 0.1667, 0.4585], ["N", 0.3333, 0.5, 0.4585], ["N", 0.5, 0.8333, 0.4585], ["N", 0.5, 0.3333, 0.4585], ["N", 0.6667, 0.6667, 0.4585], ["N", 0.8333, 1.0, 0.4585], ["N", 0.6667, 0.1667, 0.4585], ["N", 0.8333, 0.5, 0.4585], ["N", 0.0, 0.8333, 0.4585], ["N", 1.0, 0.3333, 0.4585], ["Ga", 0.1667, 0.6667, 0.4182], ["Ga", 0.3333, 1.0, 0.4182], ["Ga", 0.1667, 0.1667, 0.4182], ["Ga", 0.3333, 0.5, 0.4182], ["Ga", 0.5, 0.8333, 0.4182], ["Ga", 0.5, 0.3333, 0.4182], ["Ga", 0.6667, 0.6667, 0.4182], ["Ga", 0.8333, 1.0, 0.4182], ["Ga", 0.6667, 0.1667, 0.4182], ["Ga", 0.8333, 0.5, 0.4182], ["Ga", 0.0, 0.8333, 0.4182], ["Ga", 1.0, 0.3333, 0.4182], ["N", 0.0, 0.5, 0.4049], ["N", 0.1667, 0.8333, 0.4049], ["N", 0.0, 0.0, 0.4049], ["N", 0.1667, 0.3333, 0.4049], ["N", 0.3333, 0.6667, 0.4049], ["N", 0.3333, 0.1667, 0.4049], ["N", 0.5, 0.5, 0.4049], ["N", 0.6667, 0.8333, 0.4049], ["N", 0.5, 0.0, 0.4049], ["N", 0.6667, 0.3333, 0.4049], ["N", 0.8333, 0.6667, 0.4049], ["N", 0.8333, 0.1667, 0.4049], ["Ga", 0.0, 0.5, 0.3646], ["Ga", 0.1667, 0.8333, 0.3646], ["Ga", 0.0, 0.0, 0.3646], ["Ga", 0.1667, 0.3333, 0.3646], ["Ga", 0.3333, 0.6667, 0.3646], ["Ga", 0.3333, 0.1667, 0.3646], ["Ga", 0.5, 0.5, 0.3646], ["Ga", 0.6667, 0.8333, 0.3646], ["Ga", 0.5, 0.0, 0.3646], ["Ga", 0.6667, 0.3333, 0.3646], ["Ga", 0.8333, 0.6667, 0.3646], ["Ga", 0.8333, 0.1667, 0.3646], ["N", 0.1667, 0.6667, 0.3514], ["N", 0.3333, 1.0, 0.3514], ["N", 0.1667, 0.1667, 0.3514], ["N", 0.3333, 0.5, 0.3514], ["N", 0.5, 0.8333, 0.3514], ["N", 0.5, 0.3333, 0.3514], ["N", 0.6667, 0.6667, 0.3514], ["N", 0.8333, 1.0, 0.3514], ["N", 0.6667, 0.1667, 0.3514], ["N", 0.8333, 0.5, 0.3514], ["N", 0.0, 0.8333, 0.3514], ["N", 1.0, 0.3333, 0.3514], ["H", 0.3333, 1.0, 0.3303], ["H", 0.1667, 0.1667, 0.3303], ["H", 0.3333, 0.5, 0.3303], ["H", 0.5, 0.8333, 0.3303], ["H", 0.6667, 0.6667, 0.3303], ["H", 0.6667, 0.1667, 0.3303], ["H", 0.8333, 0.5, 0.3303], ["H", 0.0, 0.8333, 0.3303], ["H", 1.0, 0.3333, 0.3303], ["Ga", 0.0001, 0.4969, 0.0016], ["Ga", 0.1693, 0.833, 0.0007], ["Ga", 0.0037, 0.0006, 0.9998], ["Ga", 0.1686, 0.3361, 0.0005], ["Ga", 0.337, 0.6667, 0.0021], ["Ga", 0.3395, 0.1681, 0.999], ["Ga", 0.4985, 0.4977, 0.9981], ["Ga", 0.6717, 0.8308, 0.9988], ["Ga", 0.5035, 0.9982, 0.001], ["Ga", 0.6665, 0.33, 0.999], ["Ga", 0.8364, 0.663, 0.9991], ["Ga", 0.8351, 0.1658, 0.001], ["N", 0.1672, 0.6662, 0.0133], ["N", 0.3346, 0.9987, 0.0134], ["N", 0.1708, 0.1682, 0.0118], ["N", 0.334, 0.4997, 0.0141], ["N", 0.506, 0.833, 0.0134], ["N", 0.5008, 0.333, 0.0129], ["N", 0.669, 0.6615, 0.0123], ["N", 0.8376, 0.9994, 0.0132], ["N", 0.6678, 0.1643, 0.0137], ["N", 0.8334, 0.4975, 0.0129], ["N", 0.002, 0.832, 0.013], ["N", 0.0021, 0.3333, 0.0144], ["Ga", 0.1667, 0.6667, 0.0539], ["Ga", 0.3336, 0.0003, 0.0536], ["Ga", 0.1676, 0.167, 0.053], ["Ga", 0.334, 0.4997, 0.0538], ["Ga", 0.5018, 0.8338, 0.0536], ["Ga", 0.5003, 0.3337, 0.0529], ["Ga", 0.6667, 0.6655, 0.0527], ["Ga", 0.8337, 0.9995, 0.0533], ["Ga", 0.6669, 0.1668, 0.0535], ["Ga", 0.8326, 0.4996, 0.0533], ["Ga", 0.9999, 0.8329, 0.0534], ["Ga", 0.0003, 0.3331, 0.0541], ["N", 0.0, 0.5, 0.0668], ["N", 0.1667, 0.8333, 0.0668], ["N", 0.0, 0.0, 0.0668], ["N", 0.1667, 0.3333, 0.0668], ["N", 0.3333, 0.6667, 0.0668], ["N", 0.3333, 0.1667, 0.0668], ["N", 0.5, 0.5, 0.0668], ["N", 0.6667, 0.8333, 0.0668], ["N", 0.5, 0.0, 0.0668], ["N", 0.6667, 0.3333, 0.0668], ["N", 0.8333, 0.6667, 0.0668], ["N", 0.8333, 0.1667, 0.0668], ["Ga", 0.0, 0.5, 0.1072], ["Ga", 0.1667, 0.8333, 0.1072], ["Ga", 0.0, 0.0, 0.1072], ["Ga", 0.1667, 0.3333, 0.1072], ["Ga", 0.3333, 0.6667, 0.1072], ["Ga", 0.3333, 0.1667, 0.1072], ["Ga", 0.5, 0.5, 0.1072], ["Ga", 0.6667, 0.8333, 0.1072], ["Ga", 0.5, 0.0, 0.1072], ["Ga", 0.6667, 0.3333, 0.1072], ["Ga", 0.8333, 0.6667, 0.1072], ["Ga", 0.8333, 0.1667, 0.1072], ["N", 0.1667, 0.6667, 0.1204], ["N", 0.3333, 1.0, 0.1204], ["N", 0.1667, 0.1667, 0.1204], ["N", 0.3333, 0.5, 0.1204], ["N", 0.5, 0.8333, 0.1204], ["N", 0.5, 0.3333, 0.1204], ["N", 0.6667, 0.6667, 0.1204], ["N", 0.8333, 1.0, 0.1204], ["N", 0.6667, 0.1667, 0.1204], ["N", 0.8333, 0.5, 0.1204], ["N", 0.0, 0.8333, 0.1204], ["N", 1.0, 0.3333, 0.1204], ["Ga", 0.1667, 0.6667, 0.1608], ["Ga", 0.3333, 1.0, 0.1608], ["Ga", 0.1667, 0.1667, 0.1608], ["Ga", 0.3333, 0.5, 0.1608], ["Ga", 0.5, 0.8333, 0.1608], ["Ga", 0.5, 0.3333, 0.1608], ["Ga", 0.6667, 0.6667, 0.1608], ["Ga", 0.8333, 1.0, 0.1608], ["Ga", 0.6667, 0.1667, 0.1608], ["Ga", 0.8333, 0.5, 0.1608], ["Ga", 0.0, 0.8333, 0.1608], ["Ga", 1.0, 0.3333, 0.1608], ["N", 0.0, 0.5, 0.174], ["N", 0.1667, 0.8333, 0.174], ["N", 0.0, 0.0, 0.174], ["N", 0.1667, 0.3333, 0.174], ["N", 0.3333, 0.6667, 0.174], ["N", 0.3333, 0.1667, 0.174], ["N", 0.5, 0.5, 0.174], ["N", 0.6667, 0.8333, 0.174], ["N", 0.5, 0.0, 0.174], ["N", 0.6667, 0.3333, 0.174], ["N", 0.8333, 0.6667, 0.174], ["N", 0.8333, 0.1667, 0.174], ["Ga", 0.0, 0.5, 0.2144], ["Ga", 0.1667, 0.8333, 0.2144], ["Ga", 0.0, 0.0, 0.2144], ["Ga", 0.1667, 0.3333, 0.2144], ["Ga", 0.3333, 0.6667, 0.2144], ["Ga", 0.3333, 0.1667, 0.2144], ["Ga", 0.5, 0.5, 0.2144], ["Ga", 0.6667, 0.8333, 0.2144], ["Ga", 0.5, 0.0, 0.2144], ["Ga", 0.6667, 0.3333, 0.2144], ["Ga", 0.8333, 0.6667, 0.2144], ["Ga", 0.8333, 0.1667, 0.2144], ["N", 0.1667, 0.6667, 0.2276], ["N", 0.3333, 1.0, 0.2276], ["N", 0.1667, 0.1667, 0.2276], ["N", 0.3333, 0.5, 0.2276], ["N", 0.5, 0.8333, 0.2276], ["N", 0.5, 0.3333, 0.2276], ["N", 0.6667, 0.6667, 0.2276], ["N", 0.8333, 1.0, 0.2276], ["N", 0.6667, 0.1667, 0.2276], ["N", 0.8333, 0.5, 0.2276], ["N", 0.0, 0.8333, 0.2276], ["N", 1.0, 0.3333, 0.2276], ["H", 0.3333, 1.0, 0.2486], ["H", 0.1667, 0.1667, 0.2486], ["H", 0.3333, 0.5, 0.2486], ["H", 0.5, 0.8333, 0.2486], ["H", 0.6667, 0.6667, 0.2486], ["H", 0.6667, 0.1667, 0.2486], ["H", 0.8333, 0.5, 0.2486], ["H", 0.0, 0.8333, 0.2486], ["H", 1.0, 0.3333, 0.2486], ["O", 0.4758, 0.6689, 0.756], ["O", 0.6441, 0.7929, 0.7083], ["O", 0.1266, 0.4102, 0.7089], ["O", 0.7799, 0.93, 0.6659], ["Ga", 0.2796, 0.5352, 0.7696], ["O", 0.3465, 0.6913, 0.709], ["Ge", 0.5038, 0.7508, 0.6419], ["O", 0.5598, 0.6175, 0.9033], ["O", 0.1939, 0.9956, 0.9081], ["O", 0.9159, 0.773, 0.6676], ["Ga", 0.2034, 0.0423, 0.6966], ["O", 0.7015, 0.7115, 0.861], ["O", 0.54, 0.236, 0.8204], ["O", 0.4849, 0.0291, 0.6151], ["Ga", 0.2157, 0.6518, 0.8929], ["Ge", 0.8634, 0.0897, 0.7495], ["Ga", 0.9934, 0.8958, 0.7532], ["O", 0.6291, 0.6849, 0.804], ["Ga", 0.3361, 0.5175, 0.946], ["O", 0.4729, 0.4651, 0.6156], ["O", 0.877, 0.6826, 0.96], ["O", 0.2553, 0.7331, 0.8542], ["Ga", 0.6616, 0.7731, 0.7701], ["O", 0.8684, 0.0803, 0.7144], ["O", 0.3664, 0.819, 0.9097], ["Ga", 0.8488, 0.5013, 0.6317], ["O", 0.3528, 0.8727, 0.7551], ["Ga", 0.159, 0.558, 0.8335], ["O", 0.2256, 0.265, 0.8971], ["O", 0.1709, 0.6088, 0.7557], ["O", 0.8022, 0.4328, 0.7833], ["O", 0.158, 0.3649, 0.9623], ["Ga", 0.791, 0.7607, 0.8263], ["O", 0.4269, 0.4861, 0.7125], ["O", 0.4542, 0.8539, 0.6606], ["O", 0.7633, 0.1717, 0.8118], ["O", 0.3255, 0.9193, 0.807], ["Ge", 0.7627, 0.46, 0.6997], ["O", 0.3384, 0.6743, 0.9638], ["O", 0.352, 0.1589, 0.8606], ["O", 0.9566, 0.9675, 0.6168], ["Ga", 0.1789, 0.2096, 0.7803], ["Ge", 0.9976, 0.0944, 0.8362], ["O", 0.2743, 0.1174, 0.7775], ["O", 0.8099, 0.7765, 0.7563], ["Ge", 0.8321, 0.2578, 0.8431], ["O", 0.6892, 0.9564, 0.7629], ["O", 0.2187, 0.2041, 0.7067], ["O", 0.64, 0.8455, 0.6163], ["O", 0.1153, 0.2229, 0.8144], ["Ga", 0.1269, 0.5712, 0.7163], ["O", 0.487, 0.9901, 0.9625], ["Ga", 0.4112, 0.1157, 0.7961], ["O", 0.6849, 0.1318, 0.6687], ["O", 0.6508, 0.9207, 0.8903], ["O", 0.5138, 0.8294, 0.8268], ["O", 0.8486, 0.8414, 0.9102], ["Ga", 0.8468, 0.8315, 0.9471], ["Ge", 0.3243, 0.0474, 0.6342], ["O", 0.7857, 0.435, 0.6653], ["O", 0.3586, 0.6311, 0.6201], ["O", 0.6984, 0.8276, 0.9623], ["O", 0.0034, 0.0692, 0.7623], ["Ge", 0.2117, 0.1148, 0.8825], ["Ga", 0.9826, 0.7269, 0.6997], ["Ga", 0.0156, 0.8513, 0.6359], ["Ga", 0.7107, 0.9947, 0.6937], ["Ga", 0.7304, 0.7368, 0.6789], ["O", 0.9784, 0.3092, 0.9136], ["O", 0.0198, 0.9812, 0.9612], ["O", 0.3426, 0.1395, 0.9607], ["Ga", 0.1809, 0.0043, 0.9443], ["O", 0.1445, 0.4881, 0.8681], ["O", 0.9981, 0.5023, 0.6174], ["O", 0.2401, 0.366, 0.7604], ["O", 0.4811, 0.1572, 0.6551], ["O", 0.6313, 0.3043, 0.7127], ["Ga", 0.5244, 0.979, 0.8945], ["O", 0.1777, 0.8266, 0.9594], ["O", 0.9342, 0.5454, 0.7157], ["O", 0.0646, 0.6475, 0.9092], ["O", 0.7558, 0.6163, 0.7035], ["O", 0.3135, 0.1675, 0.6136], ["O", 0.1818, 0.8744, 0.6171], ["Ga", 0.5217, 0.1651, 0.9455], ["Ga", 0.3489, 0.8274, 0.9467], ["Ga", 0.4706, 0.6485, 0.8239], ["O", 0.0547, 0.9011, 0.7168], ["O", 0.2626, 0.5287, 0.9137], ["O", 0.426, 0.5143, 0.8496], ["Ga", 0.5451, 0.1445, 0.6924], ["O", 0.7834, 0.1332, 0.6175], ["Ge", 0.7463, 0.2529, 0.7825], ["O", 0.4576, 0.4796, 0.9618], ["O", 0.5616, 0.6538, 0.6596], ["O", 0.9308, 0.187, 0.8561], ["O", 0.9952, 0.4907, 0.9623], ["Ge", 0.692, 0.7919, 0.894], ["O", 0.5688, 0.0028, 0.7137], ["O", 0.8617, 0.2422, 0.7588], ["O", 0.5707, 0.1434, 0.7709], ["O", 0.0636, 0.0295, 0.8613], ["O", 0.1509, 0.7228, 0.6927], ["O", 0.9492, 0.4369, 0.8308], ["O", 0.1814, 0.9948, 0.6588], ["Ge", 0.3194, 0.4422, 0.6301], ["Ge", 0.535, 0.2277, 0.857], ["Ge", 0.9162, 0.5499, 0.808], ["O", 0.7082, 0.2524, 0.8653], ["Ge", 0.6353, 0.1612, 0.6353], ["O", 0.8682, 0.6706, 0.6171], ["Ga", 0.3454, 0.8407, 0.6919], ["O", 0.2846, 0.4043, 0.664], ["O", 0.5269, 0.128, 0.91], ["O", 0.0656, 0.8002, 0.7704], ["Ga", 0.5377, 0.9826, 0.7515], ["Ge", 0.4795, 0.6591, 0.7187], ["O", 0.8608, 0.6446, 0.8257], ["O", 0.5946, 0.4007, 0.8725], ["O", 0.4788, 0.0161, 0.8593], ["O", 0.8592, 0.1865, 0.964], ["Ga", 0.8131, 0.9919, 0.631], ["Ga", 0.1381, 0.3634, 0.8937], ["O", 0.1623, 0.3389, 0.6139], ["Ge", 0.3927, 0.8765, 0.8365], ["Ge", 0.2557, 0.3715, 0.6995], ["Ga", 0.008, 0.647, 0.9429], ["O", 0.1037, 0.6472, 0.8046], ["O", 0.6542, 0.3158, 0.9622], ["O", 0.2934, 0.5696, 0.8075], ["O", 0.3554, 0.0119, 0.7005], ["Ge", 0.5548, 0.5312, 0.8719], ["O", 0.875, 0.9442, 0.8188], ["Ge", 0.2041, 0.7737, 0.7756], ["Ge", 0.9913, 0.3322, 0.9483], ["O", 0.6927, 0.3229, 0.6161]]}, "structure_after_r2scan": {"lattice_angstrom": [[9.567, 5.524, 0.0], [-9.567, 5.524, 0.0], [0.0, 0.0, 48.466]], "sites_fractional": [["Ga", 0.9996, 0.4988, 0.5807], ["Ga", 0.1684, 0.836, 0.5791], ["Ga", 0.9972, 0.9989, 0.5786], ["Ga", 0.162, 0.3305, 0.5772], ["Ga", 0.3323, 0.661, 0.58], ["Ga", 0.3304, 0.1673, 0.577], ["Ga", 0.4963, 0.4943, 0.579], ["Ga", 0.6596, 0.8306, 0.5783], ["Ga", 0.496, 0.0012, 0.5773], ["Ga", 0.6658, 0.3312, 0.578], ["Ga", 0.8364, 0.6673, 0.5797], ["Ga", 0.8276, 0.1673, 0.5791], ["N", 0.1687, 0.6673, 0.5672], ["N", 0.331, 0.9998, 0.5644], ["N", 0.1608, 0.1634, 0.5647], ["N", 0.3321, 0.4991, 0.5649], ["N", 0.4937, 0.8311, 0.5661], ["N", 0.501, 0.3322, 0.565], ["N", 0.6659, 0.6657, 0.5672], ["N", 0.8287, 0.9989, 0.5664], ["N", 0.6638, 0.1648, 0.5647], ["N", 0.8321, 0.4996, 0.5658], ["N", 0.0006, 0.8341, 0.5657], ["N", 0.9941, 0.3307, 0.5657], ["Ga", 0.1672, 0.6666, 0.5262], ["Ga", 0.3327, 0.9997, 0.5248], ["Ga", 0.1656, 0.1661, 0.5249], ["Ga", 0.3334, 0.5003, 0.5251], ["Ga", 0.4984, 0.8326, 0.5254], ["Ga", 0.5007, 0.3335, 0.5251], ["Ga", 0.6669, 0.6661, 0.526], ["Ga", 0.8331, 0.0005, 0.5256], ["Ga", 0.6667, 0.1668, 0.5249], ["Ga", 0.8335, 0.5001, 0.5257], ["Ga", 0.0002, 0.8334, 0.5255], ["Ga", 0.9988, 0.3332, 0.5256], ["N", 0.0, 0.5, 0.5121], ["N", 0.1667, 0.8333, 0.5121], ["N", 0.0, 0.0, 0.5121], ["N", 0.1667, 0.3333, 0.5121], ["N", 0.3333, 0.6667, 0.5121], ["N", 0.3333, 0.1667, 0.5121], ["N", 0.5, 0.5, 0.5121], ["N", 0.6667, 0.8333, 0.5121], ["N", 0.5, 0.0, 0.5121], ["N", 0.6667, 0.3333, 0.5121], ["N", 0.8333, 0.6667, 0.5121], ["N", 0.8333, 0.1667, 0.5121], ["Ga", 0.0, 0.5, 0.4717], ["Ga", 0.1667, 0.8333, 0.4717], ["Ga", 0.0, 0.0, 0.4717], ["Ga", 0.1667, 0.3333, 0.4717], ["Ga", 0.3333, 0.6667, 0.4717], ["Ga", 0.3333, 0.1667, 0.4717], ["Ga", 0.5, 0.5, 0.4717], ["Ga", 0.6667, 0.8333, 0.4717], ["Ga", 0.5, 0.0, 0.4717], ["Ga", 0.6667, 0.3333, 0.4717], ["Ga", 0.8333, 0.6667, 0.4717], ["Ga", 0.8333, 0.1667, 0.4717], ["N", 0.1667, 0.6667, 0.4585], ["N", 0.3333, 1.0, 0.4585], ["N", 0.1667, 0.1667, 0.4585], ["N", 0.3333, 0.5, 0.4585], ["N", 0.5, 0.8333, 0.4585], ["N", 0.5, 0.3333, 0.4585], ["N", 0.6667, 0.6667, 0.4585], ["N", 0.8333, 1.0, 0.4585], ["N", 0.6667, 0.1667, 0.4585], ["N", 0.8333, 0.5, 0.4585], ["N", 0.0, 0.8333, 0.4585], ["N", 1.0, 0.3333, 0.4585], ["Ga", 0.1667, 0.6667, 0.4182], ["Ga", 0.3333, 1.0, 0.4182], ["Ga", 0.1667, 0.1667, 0.4182], ["Ga", 0.3333, 0.5, 0.4182], ["Ga", 0.5, 0.8333, 0.4182], ["Ga", 0.5, 0.3333, 0.4182], ["Ga", 0.6667, 0.6667, 0.4182], ["Ga", 0.8333, 1.0, 0.4182], ["Ga", 0.6667, 0.1667, 0.4182], ["Ga", 0.8333, 0.5, 0.4182], ["Ga", 0.0, 0.8333, 0.4182], ["Ga", 1.0, 0.3333, 0.4182], ["N", 0.0, 0.5, 0.4049], ["N", 0.1667, 0.8333, 0.4049], ["N", 0.0, 0.0, 0.4049], ["N", 0.1667, 0.3333, 0.4049], ["N", 0.3333, 0.6667, 0.4049], ["N", 0.3333, 0.1667, 0.4049], ["N", 0.5, 0.5, 0.4049], ["N", 0.6667, 0.8333, 0.4049], ["N", 0.5, 0.0, 0.4049], ["N", 0.6667, 0.3333, 0.4049], ["N", 0.8333, 0.6667, 0.4049], ["N", 0.8333, 0.1667, 0.4049], ["Ga", 0.0, 0.5, 0.3646], ["Ga", 0.1667, 0.8333, 0.3646], ["Ga", 0.0, 0.0, 0.3646], ["Ga", 0.1667, 0.3333, 0.3646], ["Ga", 0.3333, 0.6667, 0.3646], ["Ga", 0.3333, 0.1667, 0.3646], ["Ga", 0.5, 0.5, 0.3646], ["Ga", 0.6667, 0.8333, 0.3646], ["Ga", 0.5, 0.0, 0.3646], ["Ga", 0.6667, 0.3333, 0.3646], ["Ga", 0.8333, 0.6667, 0.3646], ["Ga", 0.8333, 0.1667, 0.3646], ["N", 0.1667, 0.6667, 0.3514], ["N", 0.3333, 1.0, 0.3514], ["N", 0.1667, 0.1667, 0.3514], ["N", 0.3333, 0.5, 0.3514], ["N", 0.5, 0.8333, 0.3514], ["N", 0.5, 0.3333, 0.3514], ["N", 0.6667, 0.6667, 0.3514], ["N", 0.8333, 1.0, 0.3514], ["N", 0.6667, 0.1667, 0.3514], ["N", 0.8333, 0.5, 0.3514], ["N", 0.0, 0.8333, 0.3514], ["N", 1.0, 0.3333, 0.3514], ["H", 0.3333, 1.0, 0.3303], ["H", 0.1667, 0.1667, 0.3303], ["H", 0.3333, 0.5, 0.3303], ["H", 0.5, 0.8333, 0.3303], ["H", 0.6667, 0.6667, 0.3303], ["H", 0.6667, 0.1667, 0.3303], ["H", 0.8333, 0.5, 0.3303], ["H", 0.0, 0.8333, 0.3303], ["H", 1.0, 0.3333, 0.3303], ["Ga", 0.0008, 0.4994, 0.0016], ["Ga", 0.1698, 0.8357, 0.0007], ["Ga", 0.0043, 0.0028, 0.0001], ["Ga", 0.1694, 0.3389, 0.0005], ["Ga", 0.3375, 0.6693, 0.0021], ["Ga", 0.3398, 0.1703, 0.9995], ["Ga", 0.499, 0.5, 0.9981], ["Ga", 0.6721, 0.8331, 0.999], ["Ga", 0.5043, 0.001, 0.001], ["Ga", 0.6675, 0.3331, 0.9993], ["Ga", 0.8368, 0.6655, 0.9992], ["Ga", 0.8361, 0.1682, 0.0008], ["N", 0.1679, 0.6688, 0.0133], ["N", 0.3353, 0.0008, 0.0135], ["N", 0.1713, 0.1707, 0.012], ["N", 0.3348, 0.5024, 0.014], ["N", 0.5066, 0.8355, 0.0134], ["N", 0.5014, 0.3356, 0.013], ["N", 0.6696, 0.6636, 0.0124], ["N", 0.8384, 0.0019, 0.0132], ["N", 0.669, 0.1668, 0.0137], ["N", 0.8346, 0.5003, 0.013], ["N", 0.0028, 0.8342, 0.0131], ["N", 0.0029, 0.3359, 0.0144], ["Ga", 0.1667, 0.667, 0.0538], ["Ga", 0.3336, 0.0004, 0.0536], ["Ga", 0.1675, 0.1674, 0.053], ["Ga", 0.334, 0.4999, 0.0537], ["Ga", 0.5018, 0.8342, 0.0536], ["Ga", 0.5002, 0.3341, 0.053], ["Ga", 0.6667, 0.6657, 0.0527], ["Ga", 0.8337, 0.0, 0.0533], ["Ga", 0.6671, 0.167, 0.0536], ["Ga", 0.8327, 0.5, 0.0534], ["Ga", 0.9999, 0.8331, 0.0535], ["Ga", 0.0004, 0.3334, 0.054], ["N", 0.0, 0.5, 0.0668], ["N", 0.1667, 0.8333, 0.0668], ["N", 0.0, 0.0, 0.0668], ["N", 0.1667, 0.3333, 0.0668], ["N", 0.3333, 0.6667, 0.0668], ["N", 0.3333, 0.1667, 0.0668], ["N", 0.5, 0.5, 0.0668], ["N", 0.6667, 0.8333, 0.0668], ["N", 0.5, 0.0, 0.0668], ["N", 0.6667, 0.3333, 0.0668], ["N", 0.8333, 0.6667, 0.0668], ["N", 0.8333, 0.1667, 0.0668], ["Ga", 0.0, 0.5, 0.1072], ["Ga", 0.1667, 0.8333, 0.1072], ["Ga", 0.0, 0.0, 0.1072], ["Ga", 0.1667, 0.3333, 0.1072], ["Ga", 0.3333, 0.6667, 0.1072], ["Ga", 0.3333, 0.1667, 0.1072], ["Ga", 0.5, 0.5, 0.1072], ["Ga", 0.6667, 0.8333, 0.1072], ["Ga", 0.5, 0.0, 0.1072], ["Ga", 0.6667, 0.3333, 0.1072], ["Ga", 0.8333, 0.6667, 0.1072], ["Ga", 0.8333, 0.1667, 0.1072], ["N", 0.1667, 0.6667, 0.1204], ["N", 0.3333, 1.0, 0.1204], ["N", 0.1667, 0.1667, 0.1204], ["N", 0.3333, 0.5, 0.1204], ["N", 0.5, 0.8333, 0.1204], ["N", 0.5, 0.3333, 0.1204], ["N", 0.6667, 0.6667, 0.1204], ["N", 0.8333, 1.0, 0.1204], ["N", 0.6667, 0.1667, 0.1204], ["N", 0.8333, 0.5, 0.1204], ["N", 0.0, 0.8333, 0.1204], ["N", 1.0, 0.3333, 0.1204], ["Ga", 0.1667, 0.6667, 0.1608], ["Ga", 0.3333, 1.0, 0.1608], ["Ga", 0.1667, 0.1667, 0.1608], ["Ga", 0.3333, 0.5, 0.1608], ["Ga", 0.5, 0.8333, 0.1608], ["Ga", 0.5, 0.3333, 0.1608], ["Ga", 0.6667, 0.6667, 0.1608], ["Ga", 0.8333, 1.0, 0.1608], ["Ga", 0.6667, 0.1667, 0.1608], ["Ga", 0.8333, 0.5, 0.1608], ["Ga", 0.0, 0.8333, 0.1608], ["Ga", 1.0, 0.3333, 0.1608], ["N", 0.0, 0.5, 0.174], ["N", 0.1667, 0.8333, 0.174], ["N", 0.0, 0.0, 0.174], ["N", 0.1667, 0.3333, 0.174], ["N", 0.3333, 0.6667, 0.174], ["N", 0.3333, 0.1667, 0.174], ["N", 0.5, 0.5, 0.174], ["N", 0.6667, 0.8333, 0.174], ["N", 0.5, 0.0, 0.174], ["N", 0.6667, 0.3333, 0.174], ["N", 0.8333, 0.6667, 0.174], ["N", 0.8333, 0.1667, 0.174], ["Ga", 0.0, 0.5, 0.2144], ["Ga", 0.1667, 0.8333, 0.2144], ["Ga", 0.0, 0.0, 0.2144], ["Ga", 0.1667, 0.3333, 0.2144], ["Ga", 0.3333, 0.6667, 0.2144], ["Ga", 0.3333, 0.1667, 0.2144], ["Ga", 0.5, 0.5, 0.2144], ["Ga", 0.6667, 0.8333, 0.2144], ["Ga", 0.5, 0.0, 0.2144], ["Ga", 0.6667, 0.3333, 0.2144], ["Ga", 0.8333, 0.6667, 0.2144], ["Ga", 0.8333, 0.1667, 0.2144], ["N", 0.1667, 0.6667, 0.2276], ["N", 0.3333, 1.0, 0.2276], ["N", 0.1667, 0.1667, 0.2276], ["N", 0.3333, 0.5, 0.2276], ["N", 0.5, 0.8333, 0.2276], ["N", 0.5, 0.3333, 0.2276], ["N", 0.6667, 0.6667, 0.2276], ["N", 0.8333, 1.0, 0.2276], ["N", 0.6667, 0.1667, 0.2276], ["N", 0.8333, 0.5, 0.2276], ["N", 0.0, 0.8333, 0.2276], ["N", 1.0, 0.3333, 0.2276], ["H", 0.3333, 1.0, 0.2486], ["H", 0.1667, 0.1667, 0.2486], ["H", 0.3333, 0.5, 0.2486], ["H", 0.5, 0.8333, 0.2486], ["H", 0.6667, 0.6667, 0.2486], ["H", 0.6667, 0.1667, 0.2486], ["H", 0.8333, 0.5, 0.2486], ["H", 0.0, 0.8333, 0.2486], ["H", 1.0, 0.3333, 0.2486], ["O", 0.4791, 0.6784, 0.7567], ["O", 0.6456, 0.8006, 0.7085], ["O", 0.1257, 0.4184, 0.7095], ["O", 0.785, 0.938, 0.6667], ["Ga", 0.2826, 0.5483, 0.7702], ["O", 0.3489, 0.7, 0.7099], ["Ge", 0.5044, 0.7554, 0.6422], ["O", 0.5582, 0.6282, 0.9042], ["O", 0.1937, 0.0052, 0.9084], ["O", 0.9183, 0.7791, 0.6678], ["Ga", 0.2063, 0.0499, 0.6965], ["O", 0.7003, 0.7215, 0.8619], ["O", 0.5469, 0.251, 0.8217], ["O", 0.4869, 0.0322, 0.6152], ["Ga", 0.2187, 0.6627, 0.893], ["Ge", 0.8674, 0.1018, 0.7507], ["Ga", 0.9958, 0.9082, 0.7532], ["O", 0.6318, 0.6983, 0.805], ["Ga", 0.3392, 0.5249, 0.9457], ["O", 0.4718, 0.4661, 0.616], ["O", 0.8775, 0.6863, 0.9602], ["O", 0.2563, 0.7474, 0.8547], ["Ga", 0.6644, 0.7843, 0.771], ["O", 0.8713, 0.0911, 0.7156], ["O", 0.3694, 0.8287, 0.9098], ["Ga", 0.8529, 0.504, 0.6322], ["O", 0.3591, 0.8827, 0.7563], ["Ga", 0.1626, 0.5733, 0.8339], ["O", 0.2318, 0.2787, 0.8974], ["O", 0.1728, 0.6208, 0.756], ["O", 0.8073, 0.4462, 0.7842], ["O", 0.1603, 0.3713, 0.9624], ["Ga", 0.7926, 0.7761, 0.8276], ["O", 0.4276, 0.4943, 0.7126], ["O", 0.4529, 0.8571, 0.6608], ["O", 0.7722, 0.1884, 0.8132], ["O", 0.3295, 0.9361, 0.8079], ["Ge", 0.7654, 0.4681, 0.7002], ["O", 0.3408, 0.6807, 0.9639], ["O", 0.3546, 0.1677, 0.8612], ["O", 0.9569, 0.9695, 0.617], ["Ga", 0.1837, 0.2242, 0.7812], ["Ge", 0.0003, 0.1099, 0.8369], ["O", 0.2853, 0.1389, 0.7783], ["O", 0.8127, 0.7892, 0.7567], ["Ge", 0.8379, 0.2753, 0.8446], ["O", 0.6928, 0.9682, 0.7639], ["O", 0.2219, 0.2146, 0.704], ["O", 0.6416, 0.8512, 0.6167], ["O", 0.1169, 0.2371, 0.8148], ["Ga", 0.1278, 0.58, 0.7169], ["O", 0.4881, 0.996, 0.9626], ["Ga", 0.4177, 0.1314, 0.7973], ["O", 0.688, 0.1363, 0.669], ["O", 0.6561, 0.9339, 0.8915], ["O", 0.5137, 0.8398, 0.8277], ["O", 0.8498, 0.847, 0.9106], ["Ga", 0.8479, 0.8362, 0.9474], ["Ge", 0.3272, 0.049, 0.6344], ["O", 0.7892, 0.4418, 0.6658], ["O", 0.3613, 0.6361, 0.6197], ["O", 0.6989, 0.8319, 0.9625], ["O", 0.0085, 0.0819, 0.763], ["Ge", 0.2149, 0.1266, 0.883], ["Ga", 0.9843, 0.7354, 0.7003], ["Ga", 0.0181, 0.855, 0.636], ["Ga", 0.7156, 0.0029, 0.6946], ["Ga", 0.7332, 0.7444, 0.6793], ["O", 0.9812, 0.3174, 0.9135], ["O", 0.0207, 0.9853, 0.9615], ["O", 0.3428, 0.1447, 0.9611], ["Ga", 0.1819, 0.0091, 0.9446], ["O", 0.149, 0.5008, 0.8683], ["O", 0.0001, 0.5022, 0.6175], ["O", 0.239, 0.3783, 0.7608], ["O", 0.4843, 0.1612, 0.6551], ["O", 0.6334, 0.3117, 0.7128], ["Ga", 0.5273, 0.9895, 0.8951], ["O", 0.1789, 0.832, 0.9597], ["O", 0.9361, 0.5535, 0.7162], ["O", 0.0684, 0.6594, 0.9094], ["O", 0.7572, 0.6237, 0.7039], ["O", 0.3162, 0.1692, 0.6138], ["O", 0.1832, 0.8771, 0.617], ["Ga", 0.5218, 0.1722, 0.9459], ["Ga", 0.35, 0.8333, 0.9468], ["Ga", 0.4721, 0.6597, 0.8247], ["O", 0.0564, 0.9116, 0.7167], ["O", 0.2635, 0.5383, 0.914], ["O", 0.4258, 0.5244, 0.8503], ["Ga", 0.5488, 0.1512, 0.6927], ["O", 0.7849, 0.1363, 0.6177], ["Ge", 0.7521, 0.2665, 0.7837], ["O", 0.4603, 0.4868, 0.9617], ["O", 0.5674, 0.6614, 0.6593], ["O", 0.9395, 0.2068, 0.8573], ["O", 0.9961, 0.4953, 0.9623], ["Ge", 0.693, 0.8019, 0.8949], ["O", 0.5728, 0.012, 0.7144], ["O", 0.8665, 0.2546, 0.76], ["O", 0.5766, 0.1564, 0.7722], ["O", 0.0664, 0.0438, 0.8618], ["O", 0.1532, 0.7325, 0.6935], ["O", 0.9521, 0.4549, 0.8322], ["O", 0.1847, 0.9982, 0.6589], ["Ge", 0.3194, 0.4471, 0.6303], ["Ge", 0.5386, 0.2392, 0.8582], ["Ge", 0.9198, 0.5656, 0.8088], ["O", 0.7131, 0.2677, 0.8668], ["Ge", 0.6372, 0.1642, 0.6356], ["O", 0.8733, 0.6731, 0.6172], ["Ga", 0.3474, 0.848, 0.6925], ["O", 0.2842, 0.4345, 0.6645], ["O", 0.5275, 0.1378, 0.9104], ["O", 0.0721, 0.8162, 0.7701], ["Ga", 0.5429, 0.9964, 0.7524], ["Ge", 0.4818, 0.6675, 0.7194], ["O", 0.8667, 0.6638, 0.8258], ["O", 0.594, 0.4112, 0.8738], ["O", 0.4862, 0.0297, 0.8599], ["O", 0.8613, 0.1907, 0.9638], ["Ga", 0.8155, 0.9962, 0.6316], ["Ga", 0.1409, 0.3738, 0.8934], ["O", 0.1633, 0.3381, 0.6143], ["Ge", 0.395, 0.8906, 0.8371], ["Ge", 0.2561, 0.3831, 0.6995], ["Ga", 0.0085, 0.6514, 0.943], ["O", 0.1073, 0.6623, 0.8049], ["O", 0.6565, 0.3216, 0.9625], ["O", 0.2955, 0.5816, 0.808], ["O", 0.3585, 0.0203, 0.7009], ["Ge", 0.5531, 0.5408, 0.8729], ["O", 0.8741, 0.9596, 0.8203], ["Ge", 0.2069, 0.7855, 0.7757], ["Ge", 0.9933, 0.3373, 0.9483], ["O", 0.6955, 0.3259, 0.6164]]}, "definitions": "The barrier for holes is the channel's valence edge less the insulator's, and that for electrons is the insulator's conduction edge less the channel's. By our own rule, the glass's valence edge passes over one filled level for every 20 anions, which in oxides usually puts it 0.2 to 0.7 eV under the highest, and with nitrogen can put it further. Its conduction edge passes over up to as many empty levels that are spread over fewer than ten atoms.", "run_times": ["r²SCAN and HSE06 on the channel's crystal (4 atoms): 11 s on 16 vCPUs (Intel Xeon).", "melt, quench and vibrations of the glass with PET-MAD, 6 runs (116 atoms): 2,116 to 2,447 s each on 4 vCPUs (AMD EPYC).", "r²SCAN relaxation of the glass in the DFT code, 6 runs (116 atoms): 174 to 456 s each on 16 vCPUs (AMD EPYC, Intel Xeon).", "levels of the glass in the DFT code, once with HSE06 and twice with dielectric-dependent PBE0, 6 runs (116 atoms): 401 to 1,393 s each on 16 vCPUs (AMD EPYC).", "melt and quench of the insulator on the channel with PET-MAD, 10 runs (304 atoms): 1,415 to 4,714 s each on 16 vCPUs (AMD EPYC).", "r²SCAN relaxation of the stack in the DFT code, 10 runs (394 atoms): 307 to 777 s each on 16 vCPUs (AMD EPYC, Intel Xeon)."]}